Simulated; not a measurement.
{"formula": "Pd6GaAl", "space_group": "P4/mmm", "property": "optical response and colour of a metal", "method": {"name": "r²SCAN", "program": "dft", "known_error": "In our tests on 21 metals, its reflectance near 633 nm missed the measured one by 4 percentage points in the median, but by 19 to 28 in copper, TiN and AuAl₂, and in an earlier test by 38 in VN."}, "notes": ["The spectrum is that of independent particles, without local fields or spin–orbit coupling. The free electrons' damping isn't calculated, but taken as 0.1 eV. The transitions between bands are smeared by 0.1 eV, and their lifetimes, which would smooth peaks and dips, are left out.", "A reflectance is a flat surface's at normal incidence, and the colour is that of its mirror reflection in daylight. They and ε are means over polarisations. The film is free-standing and has that mean ε, and the sunlight is AM1.5G. The sphere is far smaller than the wavelength, and a value for a range is a mean over photon energy.", "The lowest plasmon is taken as the first energy at which ε₁ rises through zero with an ε₂ under 2, or under 5 if that zero is sharp."], "caution": "The crystal's structure or ground state is in some doubt; see the notes after the results.", "values": {"unscreened_plasma_energy_of_free_electrons_eV": 4.91, "least_unscreened_plasma_energy_over_polarisations_eV": 4.73, "polarisation_of_plasmon_and_onset": "none, as they are those of the mean ε", "lowest_plasmon_eV": null, "interband_onset_eV": null, "reflectance_percent": {"450 nm": 62, "550 nm": 65, "633 nm": 62, "650 nm": 62}, "permittivity_at_633_nm": {"ε1": -1.4, "ε2": 34}, "interband_ε2": {"0.5 eV": 53, "0.75 eV": 28, "1 eV": 23, "1.25 eV": 26, "1.5 eV": 24, "2 eV": 33, "3 eV": 14, "5 eV": 6.0}, "plasmonic_quality_−ε1/ε2_at_633_nm": 0.04, "colour_CIELAB": {"L*": 84, "a*": -3, "b*": 2, "C*": 4}, "sunlight_absorbed_by_an_opaque_piece_percent": 38, "daylight_through_a_10_nm_film_percent": 14, "width_of_hyperbolic_range_eV": 0.0, "absorption_of_a_small_sphere_in_water_um2_per_um3": {"400 to 700 nm": 13, "700 to 1350 nm": 5.0}, "mean_interband_ε2_from_800_to_2500_nm": 28}, "structure": {"cell": {"a": 3.88, "c": 7.75}, "sites": [["Pd", "1a", 0, 0, 0], ["Pd", "1b", 0, 0, 0.5], ["Pd", "4i", 0, 0.5, 0.2519], ["Ga", "1c", 0.5, 0.5, 0], ["Al", "1d", 0.5, 0.5, 0.5]], "relaxed_in": "r²SCAN", "starting_structure": "a guess, made by putting other elements into another crystal's structure, and relaxing or resizing it with learned potentials"}, "ground_state": {"method": "r²SCAN", "program": "dft", "energy_above_hull_meV_per_atom": 55, "magnetic_order": "none"}, "notes_on_the_results": {"notes": ["The free electrons' plasma energy is 4.91 eV (5.0 across c and 4.7 along c). The mean ε₁ first rises through zero at 1.15 eV, but with an ε₂ of 26 that is too damped to count as a plasmon. The mean ε has no plasmon up to 24 eV.", "Up to 8 eV, the mean ε₂ of the transitions between bands has a local peak of 34 at 1.9 eV. It is already over 1 at 0.3 eV, the lowest energy that is looked at, so no onset is given.", "The absorption of a small sphere of it in water has no strong, clear peak between 0.5 and 5 eV, but rises to 82 μm² per μm³ by 5 eV. The sphere's plasmon needs ε₁ near −3.5 and a small ε₂.", "From 7.21 eV to 7.47 eV, ε₁ is negative for one polarisation and positive for another, and that is the widest of several such stretches. But to count as hyperbolic it has to be larger in size than ε₂ in both, and no such range is 0.05 eV wide. Within that stretch it comes nearest at 7.26 eV, where ε is 0.10 + 4.0i across c and −0.08 + 3.9i along c.", "The remaining notes are on the crystal's structure and ground state.", "Another structure of this formula, one from Alexandria in space group Cmmm, lies 40 meV per atom below the crystal."]}, "run_times": {"this_property": ["r²SCAN single point with independent-particle optics (8 atoms, 512 k-points, 131 bands, k·p interpolation between the k-points): 2.1 min on 4 vCPUs (Intel Xeon)."]}}